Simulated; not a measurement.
{"property": "adsorption energy", "adsorbate": "MoO2Cl2", "adsorbate_name": "dichlorodioxomolybdenum", "adsorbate_formula": "Cl2MoO2", "surface": "bare NiAl(110)", "series": ["Adsorption of compounds of Mo on bare NiAl(110), changing the ligands", "Adsorption of MoO2Cl2 on bare silicides and aluminides, changing the compound"], "definition": "The energy of the slab with one adsorbate, less those of the relaxed clean slab and the free adsorbate, so that a negative one means binding. It has no zero-point, thermal or spin–orbit term.", "method": "Plane-wave PAW DFT, with a dipole correction and Gaussian smearing of 0.2 eV, extrapolated to none. r²SCAN+rVV10 relaxed the slabs at a cutoff of 570 eV with a shifted 2×2 mesh, and their energies are single points with a Γ-centred 3×3 mesh. rev-vdW-DF2 and vdW-DF2 each relaxed the lowest structure and its references again, with no search of its own (so a looser form may be lower in it) and with the slab scaled to its own lattice, at 510 eV (570 for vdW-DF2). The free adsorbate is in a box, at Γ with 0.01 eV of smearing. The DFT code's cutoffs are the middle of a smooth edge, and its single points have its search for lower electronic states. The slab's runs have no spin, and that with the adsorbate was tested for a magnetic state.", "slab": "The slab was cut from the bulk crystal, with 4 atomic layers. The lowest 2 are held at the bulk's places. Its cell has 32 Ni and 32 Al, and one adsorbate on one side, which is 1.08 per nm².", "search": "The learned potential PET-MAD with D3 and another learned potential proposed poses from 208 starts and 48 further moves. DFT took a few steps in 10 trials, and went on to relax 5. The search was for the whole molecule, and didn't look for its reactions, whose products may lie much lower. Starts were put in contact, so a barrier may lie between the gas and a structure here.", "known_errors": "Against 16 measured energies of NH₃ and small organic molecules on Cu, Ag, Au and Pt, r²SCAN+rVV10 failed our check. It missed them by 0.22 eV on average (31% of their mean), always binding too strongly, and changes between like cases by 0.22 eV (42%). The other methods' errors in the energies were 11% in rev-vdW-DF2, 34% in vdW-DF2 and 55% in RPBE (4 cases). None of those adsorbates had Cl or Mo. Against the RPA on its own structures, on Cu, Ru, Mo and TiN, r²SCAN+rVV10 bound molecules more strongly by 0.42 eV on average (44%, in 38 cases), and atoms and radicals by 0.45 eV (12%, in 17). rev-vdW-DF2 did so by 21% and 13%. In 70 random cases, two searches that were at least as thorough as this one differed by over 0.05 eV in five (by up to 1.2 eV, or about 50%), and in a sixth only one of them found a minimum with the molecule whole. So a lower structure is missed in a few per cent or more. In 25 cases, 1.3 to 2 times the area moved the energy by 0.02 eV on average (1%), and 0.19 at most. On ten metallic faces two more held layers moved CO's and O's energies by 0.06 eV on average (2%), and by 0.13 at most.", "adsorption_energy_eV": {"r²SCAN+rVV10": -2.68, "rev-vdW-DF2": -2.44, "vdW-DF2": -1.82}, "agreement": "The 3 functionals agree on the sign. They span 0.86 eV, or 32% of r²SCAN+rVV10's value.", "log10_of_the_desorption_rate_per_s": {"about": "Only an estimate, which takes the binding energy for the barrier. Its prefactor of 1e16 per second is assumed, and could be off by two or three powers of ten. Each 0.1 eV of error in the energy is about another, and r²SCAN+rVV10 mostly binds too strongly, so the true rate is probably higher, and may lie outside the range. A reaction may come first.", "150 °C": {"r²SCAN+rVV10": -16, "range_over_the_functionals": [-16, -6]}, "300 °C": {"r²SCAN+rVV10": -8, "range_over_the_functionals": [-8, 0]}}, "in_r²SCAN+rVV10": {"geometry": {"about": "A bond here is a distance within 0.4 Å of the sum of two covalent radii, or 0.3 Å with H.", "binding": "Its Mo is bonded to 1 Ni of the surface; 2 of its O are each bonded to 1 Al of the surface; 2 of its Cl are each bonded to 1 Al of the surface.", "bonds_to_the_surface": {"adsorbate Mo (which had bonds to 2 Cl and 2 O) to surface Ni": {"ang": [2.23], "bond_index_ICOBI": [0.64]}, "adsorbate O (which had bonds to 1 Mo) to surface Al": {"ang": [1.85, 1.85], "bond_index_ICOBI": [0.52, 0.51]}, "adsorbate Cl (which had bonds to 1 Mo) to surface Al": {"ang": [2.34, 2.35], "bond_index_ICOBI": [0.53, 0.52]}}, "height_of_its_lowest_Mo_over_the_outermost_Al_and_Ni_ang": 1.94, "its_most_changed_bonds_free_and_adsorbed_ang": {"Mo–Cl": [[2.249, 2.568], [2.249, 2.565]], "Mo–O": [[1.675, 1.813], [1.675, 1.809]]}, "largest_move_in_the_slab_but_for_H_ang": {"Al": 0.22}, "shortest_distance_to_its_periodic_images_ang": 5.72}, "parts_of_the_energy_eV": {"straining_the_slab": 0.62, "straining_the_adsorbate": 4.98, "between_its_periodic_images_without_the_slab": 0.01, "joining_the_two_in_those_shapes": -8.29}, "rVV10's_term_within_the_whole_eV": -0.54, "bader_charges_e": {"net_on_the_adsorbate's_atoms": -2.13, "at_its_closest_bonds_before_and_after": {"adsorbate Mo (which had bonds to 2 Cl and 2 O)": [2.46, 1.77], "surface Ni": [-1.81, -1.97], "adsorbate O (which had bonds to 1 Mo)": [-0.75, -1.21], "adsorbate Cl (which had bonds to 1 Mo)": [-0.48, -0.75]}}, "dipole_of_the_free_adsorbate_debye": 1.22, "work_function_clean_and_covered_eV": [4.87, 5.18], "d_band_centre_of_the_clean_site_from_the_fermi_level_eV": {"Ni": -1.65}, "vibrations": {"about": "Harmonic and unscaled. The slab is fixed but for atoms bonded to the adsorbate (unless 6.5 or more times as heavy as their partner), so some modes are partly the slab's. The zero-point change is with all of it fixed. The adsorbed list has only modes with over 12% of their kinetic energy on the adsorbate, so it may lack the Mo–Ni and Al–Cl stretching against the surface, in which mostly the slab's lighter atom moves. Modes against the surface are rough, and those under 100 cm⁻¹ aren't listed.", "free_per_cm": [1036, 1007, 458, 440, 344, 240, 207, 177, 117], "adsorbed_per_cm": [735, 713, 523, 490, 342, 327, 309, 296, 282, 277, 276, 264, 247, 227, 226, 201, 197, 178, 170, 156, 127, 114, 102], "change_of_zero_point_energy_on_adsorption_eV": 0.01}, "other_relaxed_structures": [{"binding": "Its Mo is bonded to 1 Ni of the surface; 2 of its O are each bonded to 1 Al of the surface; 1 of its Cl is bonded to 1 Al of the surface.", "closest_bonds": ["adsorbate Mo (which had bonds to 2 Cl and 2 O) to surface Ni, 2.25 Å", "adsorbate O (which had bonds to 1 Mo) to surface Al, 1.84 Å"], "energy_from_the_same_zero_eV": -2.55}, {"binding": "It is split into ClMoO2 (bonded to the surface's Al and Ni) and Cl (bonded to the surface's Al and Ni). Within the adsorbate 1 Mo–Cl bond opened.", "energy_from_the_same_zero_eV": -2.51}], "structure": {"about": "In Å, from the slab's nearest atom, with z along the outward normal.", "cell_ang": [[11.43, 0.0, 0.0], [-5.715, 8.082, 0.0], [0.0, 0.0, 27.0]], "adsorbate": ["Mo 1.03 2.09 1.66", "O -0.04 3.54 1.74", "O -0.02 0.62 1.74", "Cl 2.89 3.75 2.29", "Cl 2.91 0.45 2.30"], "nearest_atoms_of_the_slab": ["Al 0.00 0.00 0.00", "Al 0.00 4.18 0.00", "Ni 1.55 2.09 -0.51", "Al 2.92 4.13 -0.01", "Al 2.92 0.05 -0.02", "Ni -1.48 2.08 -0.46", "Al -2.86 4.12 -0.21", "Al -2.86 0.05 -0.22", "Ni 4.38 2.09 -0.47", "Ni -1.40 -1.97 -0.43", "Ni -1.40 6.14 -0.43", "Ni 1.47 -1.95 -0.44", "Ni 1.47 6.12 -0.44", "Al 5.78 0.06 -0.21", "Al 5.78 4.12 -0.21"]}}, "as_the_other_functionals_relaxed_it": {"rev-vdW-DF2": {"lattice_longer_by_percent": 0.8, "bond_from_its_Mo_to_Ni_ang": 2.26}, "vdW-DF2": {"lattice_longer_by_percent": 2.8, "bond_from_its_Mo_to_Ni_ang": 2.32}}, "orbital_levels_from_the_vacuum_eV": {"about": "An empty level within 1.2 eV of the vacuum is left out.", "r²SCAN+rVV10": {"free_adsorbate": {"highest_filled": -8.68, "lowest_empty": -4.51}}}, "runs_below": "They are those on the slab with its adsorbate, and any that ran out of memory. The references' had like inputs, and are left out with their warnings. The first steps were stopped after six on purpose, which the DFT code can call a failure.", "run_times": ["relaxations with a learned potential, and not DFT (69 atoms): 34 s on one shared H100.", "search for poses with the learned potential PET-MAD-S 1.6.0 and D3 (69 atoms): 561 s on 16 vCPUs (Intel Xeon).", "r²SCAN+rVV10 first steps from several poses in the DFT code, 3 runs (69 atoms): 184 to 1,110 s each on 8 vCPUs (AMD EPYC, Intel Xeon).", "r²SCAN+rVV10 relaxation, 4 runs (69 atoms): 141 to 221 s each on 8 vCPUs (AMD EPYC, Intel Xeon).", "r²SCAN+rVV10 forces at displaced structures, for vibrations, in the DFT code (69 atoms): 3,053 s on 8 vCPUs (AMD EPYC).", "r²SCAN+rVV10 single point (69 atoms): 1,191 s on 16 vCPUs (Intel Xeon).", "r²SCAN+rVV10 single point, 2 runs (69 atoms): 323 to 373 s each on 8 vCPUs (AMD EPYC, Intel Xeon).", "rev-vdW-DF2 relaxation (69 atoms): 90 s on 8 vCPUs (AMD EPYC).", "rev-vdW-DF2 single point (69 atoms): 46 s on 8 vCPUs (AMD EPYC).", "vdW-DF2 relaxation (69 atoms): 288 s on 8 vCPUs (Intel Xeon).", "vdW-DF2 single point (69 atoms): 99 s on 8 vCPUs (Intel Xeon)."]}